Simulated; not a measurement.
{"formula": "Hf2Mn3Ga", "space_group": "P6_3/mmc", "property": "relaxed structure and formation energy", "method": {"name": "r²SCAN", "program": "dft", "known_error": "On magnetic metals in our tests, it missed measured formation enthalpies by 0.08 eV per atom and volumes by 2% on average. Its competing phases and elements may have used any of our builds. Put on one zero, their energies agreed within 0.13 meV per atom in nine of ten, but about one magnetic run in fifty ended in another state."}, "notes": ["A learned potential took the relaxation's first steps, and DFT finished it. No distortion of lower symmetry was looked for, except any that an order of spins or orbitals brings, so the crystal may be unstable against one.", "The values with spin–orbit coupling rest on a further run, with no atom moved and the spins started along c. All the others leave it out.", "The hull is built from a list of measured and predicted phases of these elements, in the same method. Most of those were relaxed by a learned potential and then loosely by DFT, which in a few left the potential's cell as it was.", "In our tests the cohesive energies of 22 transition metals missed by 0.4 eV per atom on average, and a compound carries its elements' errors in proportion.", "The states at the Fermi level are averaged over about 0.1 eV.", "The formation energy is relative to hcp Hf, antiferromagnetic δ-Mn (lower in r²SCAN than its usual form) and α-Ga.", "r²SCAN can give a metal moments that are too large, or that the real one lacks, and can choose the wrong order.", "r²SCAN's large moments on Mn made several metals' volumes over 5% too large in our tests."], "caution": "Some of these results are doubtful; see the notes after them.", "values": {"formation_energy_eV_per_atom": -0.305, "energy_above_hull_meV_per_atom": 0, "cohesive_energy_eV_per_atom": 4.51, "band_gap_eV": 0.0, "states_at_fermi_level_per_eV_per_atom": 0.74, "unenhanced_sommerfeld_coefficient_mJ_per_K2_per_mol_of_atoms": 1.75, "density_g_per_cm3": 10.01, "volume_Å3_per_atom": 16.36, "magnetic_order": "antiferromagnetic", "kind_of_order_is_decided_in_this_method": true, "net_moment_μB_per_formula_unit": 0.0, "formation_energy_with_spin_orbit_eV_per_atom": -0.308, "band_gap_with_spin_orbit_eV": 0.0, "states_at_fermi_level_with_spin_orbit_per_eV_per_atom": 0.75, "dimensions_of_bonding": 3, "is_polar": false, "nearest_neighbours_Å": {"Mn–Mn": 2.56, "Mn–Ga": 2.58, "Hf–Mn": 2.92}, "neighbours": {"Hf": "9 Mn (3 at 2.92 and 6 at 3.07 Å), 3 Ga at 3.06 Å and 4 Hf (3 at 3.16 and 1 at 3.22 Å)", "Mn": "4 Mn (2 at 2.56 and 2 at 2.68 Å), 2 Ga at 2.58 Å and 6 Hf (2 at 2.92 and 4 at 3.07 Å) [icosahedron]", "Ga": "6 Mn at 2.58 Å and 6 Hf at 3.06 Å [icosahedron]"}, "lowest_mixture_of_other_formulas": [{"formula": "HfMn2", "space_group": "P6_3/mmc", "share_of_atoms": 0.6, "formation_energy_eV_per_atom": -0.192, "structure_is_from": "the Materials Project"}, {"formula": "HfGa", "space_group": "I4_1/amd", "share_of_atoms": 0.267, "formation_energy_eV_per_atom": -0.604, "structure_is_by_analogy": true}, {"formula": "Mn3Ga", "space_group": "I4/mmm", "share_of_atoms": 0.133, "formation_energy_eV_per_atom": -0.172, "structure_is_from": "the Materials Project"}], "energy_above_that_mixture_meV_per_atom": -6}, "structure": {"cell": {"a": 5.24, "c": 8.256}, "sites": [["Hf", "4f", "1/3", "2/3", 0.0551], ["Mn", "6h", 0.8295, 0.659, 0.25], ["Ga", "2a", 0, 0, 0]], "relaxed_in": "r²SCAN", "before_relaxation": {"source": "a guess, made by putting other elements into a structure that a learned potential had relaxed, and scaling its cell", "space_group": "P6_3/mmc", "cell": {"a": 5.078, "c": 8.142}, "sites": [["Hf", "4f", "1/3", "2/3", 0.0654], ["Mn", "6h", 0.8258, 0.6516, 0.25], ["Ga", "2a", 0, 0, 0]]}}, "notes_on_the_results": {"notes": ["The HfGa in the mixture lies 29 meV per atom below a measured form, which is in space group Pbcm (COD 1522450).", "Another structure of this formula, one from Alexandria in space group R-3m, lies 20 meV per atom above the crystal.", "In its magnetic order, a distortion shifts atoms by up to 0.05 Å, which is averaged out in the structure that is given."]}, "run_times": {"relaxation_and_ground_state": ["The learned potential PET-OMat, first guess at the structure, which DFT may not use (12 atoms): 7 s on 4 vCPUs (Intel Xeon).", "r²SCAN single point, 2 runs (12 atoms, spin-polarised): 63 s (75 k-points) and 1.9 min (320 k-points, light settings) on 4 vCPUs (Intel Xeon).", "r²SCAN relaxation, 6 runs (spin-polarised): from 16 s (12 atoms, 245 k-points, 3 steps) to 72 s (24 atoms, 90 k-points, 7 steps) on 16 vCPUs, summing to 3.7 min.", "r²SCAN single point, 3 runs (12 atoms, spin-polarised, light settings): from 56 s to 80 s (both of those: 320 k-points) on 4 vCPUs (Intel Xeon), summing to 3.4 min.", "r²SCAN single point, 15 runs (spin-polarised): from 7 s (12 atoms, 320 k-points, light settings) to 93 s (24 atoms, 224 k-points) on 16 vCPUs, summing to 9.2 min.", "r²SCAN single point with band energies (24 atoms, 224 k-points, bands at 135 k-points, spin-polarised): 1.9 min on 16 vCPUs (Intel Xeon).", "r²SCAN single point with density of states (24 atoms, 54 k-points, 432-point k-mesh for the density of states, spin-polarised): 50 s on 16 vCPUs (Intel Xeon).", "r²SCAN+SOC single point with density of states (24 atoms, 54 k-points, 432-point k-mesh for the density of states): 2.0 min on 16 vCPUs (AMD EPYC).", "Together these used 5.1 vCPU-hours."]}}